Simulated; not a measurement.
{"formula": "Ag2ZnGa", "space_group": "Imm2", "property": "electric field gradients and quadrupole couplings", "method": {"name": "r²SCAN", "program": "dft", "known_error": "In our tests on 74 crystals, 83 quadrupole couplings of various elements lay typically 10% from the measured ones, and within 25% four times in five, though small ones can be far off."}, "notes": ["The gradients are for atoms at rest. Vzz is the tensor's principal value of largest size. A coupling is the size of eQVzz/h, for the isotope's tabulated quadrupole moment Q (Stone, IAEA, INDC(NDS)-0833, 2021)."], "caution": "Some of these results are doubtful; see the notes after them.", "structure": {"cell": {"a": 2.933, "b": 8.765, "c": 5.055}, "sites": [["Ag", "4d", 0, 0.2528, 0], ["Zn", "2a", 0, 0, 0.3295], ["Ga", "2b", 0, 0.5, 0.3344]], "relaxed_in": "r²SCAN", "starting_structure": "a calculated one from the Alexandria database"}, "values": {"sites": {"Ag": {"Vzz_1e21_V_per_m2": 1.21, "asymmetry": 0.22}, "Zn": {"Vzz_1e21_V_per_m2": -3.38, "asymmetry": 0.07, "isotope": "67Zn", "quadrupole_coupling_size_MHz": 9.97, "highest_NQR_line_MHz": 2.99}, "Ga": {"Vzz_1e21_V_per_m2": -4.65, "asymmetry": 0.16, "Vzz_axis": "along b", "isotope": "69Ga", "quadrupole_coupling_size_MHz": 19.2, "highest_NQR_line_MHz": 9.65}}}, "ground_state": {"method": "r²SCAN", "program": "dft", "energy_above_hull_meV_per_atom": 30, "magnetic_order": "none"}, "notes_on_the_results": {"notes": ["By Löwdin's projections, Ga's p orbital along the axis of Vzz holds 1.01 electrons, and the two across it 0.89 each on average. These counts move charge from anions to cations, so they compare only between sites with like neighbours, and to about 0.03 electron. In our tests an imbalance of under 0.2 electron followed the gradient poorly.", "At Ag and Zn, a coarser mesh of k-points may change the gradient by up to a quarter, or by 0.04 × 10²¹ V/m² where it is small.", "The remaining notes are on the crystal's structure and ground state.", "The crystal's relaxation began in space group C2 with 4 atoms in the primitive cell, and ended within 0.03 Å of the higher symmetry of space group Imm2.", "Learned potentials relaxed some other structures of this formula and put them higher, and DFT didn't calculate them, so one may still be lower."]}, "run_times": {"this_property": ["r²SCAN single point with electric field gradients, 2 runs (4 atoms): 15 s (6,000 k-points) and 39 s (16,464 k-points) on 16 vCPUs (AMD EPYC).", "r²SCAN single point (4 atoms, 3,645 k-points): 54 s on 4 vCPUs (AMD EPYC).", "Together these used 18 vCPU-minutes."]}}